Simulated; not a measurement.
{"formula": "Na3GeSe3", "space_group": "P2_1/c", "property": "Bader charges", "method": {"name": "r²SCAN+rVV10, with Bader's analysis of the density", "program": "our DFT code", "known_error": "In our tests on over 100 crystals, our DFT code's and VASP's mean charges of an element differed by 0.01 e in the median, and by about 0.3 e at most, in perchlorates, where our DFT code's match a calculation with all the electrons."}, "notes": ["A Bader charge is not an oxidation state: in a salt it's usually smaller, and in an alloy it also counts how the atoms share the space.", "Our own script averages the atoms' charges, and gives any maximum of the density on a bond between two like atoms of a non-metal or metalloid to those atoms.", "The remaining notes are on the crystal's structure and ground state.", "The gap in r²SCAN+rVV10 is typically 20 to 30% too narrow, by our tests."], "caution": "The crystal's structure or ground state is in some doubt; see the notes after the results.", "structure": {"cell": {"a": 8.354, "b": 11.822, "c": 8.163, "beta": 119.55}, "sites": [["Na", "4e", 0.0028, 0.1632, 0.0216], ["Na", "4e", 0.2313, 0.063, 0.517], ["Na", "4e", 0.4656, 0.7241, 0.2088], ["Ge", "4e", 0.3407, 0.0092, 0.9635], ["Se", "4e", 0.161, 0.6211, 0.2253], ["Se", "4e", 0.2516, 0.1975, 0.8661], ["Se", "4e", 0.3335, 0.5316, 0.7411]], "relaxed_in": "r²SCAN+rVV10", "starting_structure": "a calculated one from the Materials Project"}, "values": {"mean_charges_e": {"Na": 0.86, "Ge": 0.78, "Se": -1.11}, "mean_basin_volumes_Å3": {"Na": 10.3, "Ge": 16.4, "Se": 42.7}}, "ground_state": {"method": "r²SCAN+rVV10", "program": "our DFT code", "energy_above_hull_meV_per_atom": 0, "magnetic_order": "none"}, "notes_on_the_results": {"notes": ["The remaining notes are on the crystal's structure and ground state.", "Learned potentials relaxed some other structures of this formula and put them higher, and DFT didn't calculate them, so one may still be lower."]}, "run_times": {"this_property": ["Our DFT code, r²SCAN+rVV10 single point with Bader charges (28 atoms, 60 k-points): 33 s on 16 vCPUs (AMD EPYC)."]}}